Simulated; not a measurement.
{"formula": "Bi2O2Se", "space_group": "I4/mmm", "property": "permittivity and refractive index", "units": {}, "notes": ["The starting structure is a calculated one from the Materials Project, with 5 atoms in the primitive cell.", "A method without structure_from relaxed the crystal itself. Its time sums all of its runs on this crystal, with any search of magnetic orders. A method with structure_from starts from that ground state, whose runs its time leaves out, and so does one with relaxed_again_from, which then relaxes the crystal by its own method. Runs on elements and free atoms, which many crystals share, are mostly left out too. Machines differ, so like runs' times can differ severalfold. K-points are counted before symmetry."], "caution": "Some of these results are doubtful; see the notes after them.", "calculated": {"the local density approximation": [{"method": "LDA", "program": "our DFT code", "structure_from": "LDA", "calculation": "the dielectric response", "qualified_as": {"refractive index": "of the electrons alone, at long wavelengths", "birefringence": "of the electrons alone, at long wavelengths; in size"}, "values": {"static permittivity": 117, "electronic permittivity": 12.9, "refractive index": 3.59, "birefringence": 0.523}, "details": {"static permittivity": "a mean over directions, with 133 along a and 85.1 along c of the calculated I4/mmm cell", "electronic permittivity": "a mean over directions, with 14.1 along a and 10.5 along c of the calculated I4/mmm cell", "refractive index": "a mean over directions, with 3.76 along a and 3.24 along c of the calculated I4/mmm cell"}, "vCPU_hours": 0.78, "longest_run": "Our DFT code, LDA DFPT Γ-point phonons, permittivity and Born charges with their ground state (5 atoms, 800 k-points, 2,200-point k-mesh for the field's response in a reduced basis, 3,960-point k-mesh for the sum of the electric susceptibility): 2.5 min on 16 vCPUs (AMD EPYC)"}], "GGAs": [{"method": "BLYP", "program": "our DFT code", "structure_from": "BLYP", "calculation": "the dielectric response", "qualified_as": {"refractive index": "of the electrons alone, at long wavelengths", "birefringence": "of the electrons alone, at long wavelengths; in size"}, "caution": "Some of these results are doubtful; see the notes after them.", "values": {"electronic permittivity": 12.7, "refractive index": 3.56, "birefringence": 0.502}, "details": {"electronic permittivity": "a mean over directions, with 13.9 along a and 10.4 along c of the calculated I4/mmm cell", "refractive index": "a mean over directions, with 3.72 along a and 3.22 along c of the calculated I4/mmm cell"}, "vCPU_hours": 0.46, "longest_run": "Our DFT code, BLYP DFPT Γ-point phonons, permittivity and Born charges with their ground state (5 atoms, 243 k-points, 864-point k-mesh for the field's response in a reduced basis): 7.0 min on 4 vCPUs (Intel Xeon)", "notes_on_the_results": {"notes": ["In BLYP, whose gaps are usually too narrow, the least direct gap is only 1.13 eV, and spin–orbit coupling is left out, so the index and the figures that follow from it may be far off.", "A vibration at Γ is imaginary, at 50i cm⁻¹, so in BLYP the crystal would distort, unless zero-point motion or heat holds it."]}}, {"method": "PBE", "program": "our DFT code", "structure_from": "PBE", "calculation": "the dielectric response", "qualified_as": {"refractive index": "of the electrons alone, at long wavelengths", "birefringence": "of the electrons alone, at long wavelengths; in size"}, "caution": "Some of these results are doubtful; see the notes after them.", "values": {"electronic permittivity": 12.7, "refractive index": 3.56, "birefringence": 0.502}, "details": {"electronic permittivity": "a mean over directions, with 13.8 along a and 10.4 along c of the calculated I4/mmm cell", "refractive index": "a mean over directions, with 3.72 along a and 3.22 along c of the calculated I4/mmm cell"}, "vCPU_hours": 0.37, "longest_run": "Our DFT code, PBE DFPT Γ-point phonons, permittivity and Born charges with their ground state (5 atoms, 243 k-points, 864-point k-mesh for the field's response in a reduced basis, 2,048-point k-mesh for the sum of the electric susceptibility): 73 s on 4 vCPUs (AMD EPYC)", "notes_on_the_results": {"notes": ["In PBE, whose gaps are usually too narrow, the least direct gap is only 1.32 eV, and spin–orbit coupling is left out, so the index and the figures that follow from it may be far off.", "The static permittivity is too unsure to count as a result. It rests on a polar vibration so soft, at 22 cm⁻¹, that a small error in the forces would change it by more than a fifth."]}}, {"method": "PBEsol", "program": "our DFT code", "structure_from": "PBEsol", "calculation": "the dielectric response", "qualified_as": {"refractive index": "of the electrons alone, at long wavelengths", "birefringence": "of the electrons alone, at long wavelengths; in size"}, "caution": "Some of these results are doubtful; see the notes after them.", "values": {"static permittivity": 142, "electronic permittivity": 12.9, "refractive index": 3.59, "birefringence": 0.518}, "details": {"static permittivity": "a mean over directions, with 165 along a and 95.9 along c of the calculated I4/mmm cell", "electronic permittivity": "a mean over directions, with 14.1 along a and 10.5 along c of the calculated I4/mmm cell", "refractive index": "a mean over directions, with 3.76 along a and 3.24 along c of the calculated I4/mmm cell"}, "vCPU_hours": 0.39, "longest_run": "Our DFT code, PBEsol DFPT Γ-point phonons, permittivity and Born charges with their ground state (5 atoms, 243 k-points, 864-point k-mesh for the field's response in a reduced basis, 2,048-point k-mesh for the sum of the electric susceptibility): 2.6 min on 4 vCPUs (Intel Xeon)", "notes_on_the_results": {"notes": ["In PBEsol, whose gaps are usually too narrow, the least direct gap is only 1.44 eV, and spin–orbit coupling is left out, so the index and the figures that follow from it may be far off."]}}, {"method": "PBEsol", "program": "our DFT code", "structure_from": "r²SCAN", "calculation": "the electrons' response", "qualified_as": {"electronic permittivity": "on the structure from r²SCAN", "refractive index": "on the structure from r²SCAN, of the electrons alone, at long wavelengths", "birefringence": "on the structure from r²SCAN, of the electrons alone, at long wavelengths; in size"}, "values": {"electronic permittivity": 12.9, "refractive index": 3.59, "birefringence": 0.516}, "details": {"electronic permittivity": "a mean over directions, with 14.1 along a and 10.5 along c of the calculated I4/mmm cell", "refractive index": "a mean over directions, with 3.76 along a and 3.24 along c of the calculated I4/mmm cell"}, "vCPU_hours": 0.74, "longest_run": "Our DFT code, PBEsol DFPT permittivity and Born charges with their ground state (5 atoms, 147 k-points, 1,728-point k-mesh for the field's response in a reduced basis, 4,608-point k-mesh for the sum of the electric susceptibility): 2.8 min on 16 vCPUs (Intel Xeon)"}, {"method": "revPBE", "program": "our DFT code", "structure_from": "revPBE", "calculation": "the dielectric response", "qualified_as": {"refractive index": "of the electrons alone, at long wavelengths", "birefringence": "of the electrons alone, at long wavelengths; in size"}, "caution": "Some of these results are doubtful; see the notes after them.", "values": {"electronic permittivity": 12.6, "refractive index": 3.55, "birefringence": 0.495}, "details": {"electronic permittivity": "a mean over directions, with 13.7 along a and 10.3 along c of the calculated I4/mmm cell", "refractive index": "a mean over directions, with 3.7 along a and 3.21 along c of the calculated I4/mmm cell"}, "vCPU_hours": 0.32, "longest_run": "Our DFT code, revPBE DFPT Γ-point phonons, permittivity and Born charges with their ground state (5 atoms, 243 k-points, 864-point k-mesh for the field's response in a reduced basis, 2,048-point k-mesh for the sum of the electric susceptibility): 78 s on 4 vCPUs (AMD EPYC)", "notes_on_the_results": {"notes": ["In revPBE, whose gaps are usually too narrow, the least direct gap is only 1.27 eV, and spin–orbit coupling is left out, so the index and the figures that follow from it may be far off.", "A vibration at Γ is imaginary, at 26i cm⁻¹, so in revPBE the crystal would distort, unless zero-point motion or heat holds it."]}}, {"method": "RPBE", "program": "our DFT code", "structure_from": "RPBE", "calculation": "the dielectric response", "qualified_as": {"refractive index": "of the electrons alone, at long wavelengths", "birefringence": "of the electrons alone, at long wavelengths; in size"}, "caution": "Some of these results are doubtful; see the notes after them.", "values": {"electronic permittivity": 12.5, "refractive index": 3.54, "birefringence": 0.492}, "details": {"electronic permittivity": "a mean over directions, with 13.7 along a and 10.3 along c of the calculated I4/mmm cell", "refractive index": "a mean over directions, with 3.7 along a and 3.21 along c of the calculated I4/mmm cell"}, "vCPU_hours": 0.33, "longest_run": "Our DFT code, RPBE DFPT Γ-point phonons, permittivity and Born charges with their ground state (5 atoms, 243 k-points, 864-point k-mesh for the field's response in a reduced basis, 2,048-point k-mesh for the sum of the electric susceptibility): 80 s on 4 vCPUs (AMD EPYC)", "notes_on_the_results": {"notes": ["In RPBE, whose gaps are usually too narrow, the least direct gap is only 1.25 eV, and spin–orbit coupling is left out, so the index and the figures that follow from it may be far off.", "A vibration at Γ is imaginary, at 33i cm⁻¹, so in RPBE the crystal would distort, unless zero-point motion or heat holds it."]}}], "GGAs with dispersion forces": [{"method": "PBE+D3", "program": "our DFT code", "structure_from": "PBE+D3", "calculation": "the dielectric response", "qualified_as": {"refractive index": "of the electrons alone, at long wavelengths", "birefringence": "of the electrons alone, at long wavelengths; in size"}, "caution": "Some of these results are doubtful; see the notes after them.", "values": {"static permittivity": 143, "electronic permittivity": 12.6, "refractive index": 3.55, "birefringence": 0.503}, "details": {"static permittivity": "a mean over directions, with 170 along a and 87.8 along c of the calculated I4/mmm cell", "electronic permittivity": "a mean over directions, with 13.8 along a and 10.3 along c of the calculated I4/mmm cell", "refractive index": "a mean over directions, with 3.71 along a and 3.21 along c of the calculated I4/mmm cell"}, "vCPU_hours": 0.3, "longest_run": "Our DFT code, PBE+D3 DFPT Γ-point phonons, permittivity and Born charges with their ground state (5 atoms, 243 k-points, 864-point k-mesh for the field's response in a reduced basis, 2,048-point k-mesh for the sum of the electric susceptibility): 72 s on 4 vCPUs (AMD EPYC)", "notes_on_the_results": {"notes": ["In PBE+D3, whose gaps are usually too narrow, the least direct gap is only 1.47 eV, and spin–orbit coupling is left out, so the index and the figures that follow from it may be far off."]}}, {"method": "revPBE+D3", "program": "our DFT code", "structure_from": "revPBE+D3", "calculation": "the dielectric response", "qualified_as": {"refractive index": "of the electrons alone, at long wavelengths", "birefringence": "of the electrons alone, at long wavelengths; in size"}, "values": {"static permittivity": 115, "electronic permittivity": 12.5, "refractive index": 3.53, "birefringence": 0.498}, "details": {"static permittivity": "a mean over directions, with 135 along a and 75.6 along c of the calculated I4/mmm cell", "electronic permittivity": "a mean over directions, with 13.6 along a and 10.2 along c of the calculated I4/mmm cell", "refractive index": "a mean over directions, with 3.69 along a and 3.19 along c of the calculated I4/mmm cell"}, "vCPU_hours": 2.8, "longest_run": "Our DFT code, revPBE+D3 DFPT Γ-point phonons, permittivity and Born charges with their ground state (5 atoms, 800 k-points, 2,200-point k-mesh for the field's response in a reduced basis, 3,520-point k-mesh for the sum of the electric susceptibility): 8.9 min on 16 vCPUs (Intel Xeon)"}], "meta-GGAs": [{"method": "r²SCAN", "program": "our DFT code", "structure_from": "r²SCAN", "calculation": "the dielectric response", "qualified_as": {"refractive index": "of the electrons alone, at long wavelengths", "birefringence": "of the electrons alone, at long wavelengths; in size"}, "caution": "Some of these results are doubtful; see the notes after them.", "values": {"electronic permittivity": 11.0, "refractive index": 3.31, "birefringence": 0.414}, "details": {"electronic permittivity": "a mean over directions, with 11.9 along a and 9.17 along c of the calculated I4/mmm cell", "refractive index": "a mean over directions, with 3.44 along a and 3.03 along c of the calculated I4/mmm cell"}, "vCPU_hours": 0.95, "longest_run": "Our DFT code, r²SCAN DFPT Γ-point phonons, permittivity and Born charges with their ground state (5 atoms, 147 k-points, 384-point k-mesh for the field's response in a reduced basis): 3.2 min on 4 vCPUs (AMD EPYC)", "notes_on_the_results": {"notes": ["The static permittivity is too unsure to count as a result. A polar vibration, at 17 cm⁻¹, is too near zero to tell whether the crystal would distort, since for such a vibration a real frequency under 20 cm⁻¹ can't be told from an imaginary one."]}}, {"method": "r²SCAN", "program": "VASP 6.6.1", "structure_from": "r²SCAN", "calculation": "the dielectric response", "qualified_as": {"refractive index": "of the electrons alone, at long wavelengths", "birefringence": "of the electrons alone, at long wavelengths; in size"}, "notes": ["VASP calculated the response to a field from finite fields, and the vibrations at Γ from displacements in r²SCAN, for the crystal as our DFT code relaxed it."], "values": {"static permittivity": 680, "electronic permittivity": 10.9, "refractive index": 3.3, "birefringence": 0.403}, "details": {"static permittivity": "a mean over directions, with 943 along a and 154 along c of the calculated I4/mmm cell", "electronic permittivity": "a mean over directions, with 11.8 along a and 9.18 along c of the calculated I4/mmm cell", "refractive index": "a mean over directions, with 3.43 along a and 3.03 along c of the calculated I4/mmm cell"}}, {"method": "r²SCAN", "program": "our DFT code", "structure_from": "r²SCAN+rVV10", "calculation": "the dielectric response", "qualified_as": {"refractive index": "of the electrons alone, at long wavelengths", "birefringence": "of the electrons alone, at long wavelengths; in size"}, "values": {"electronic permittivity": 11.0, "refractive index": 3.31, "birefringence": 0.419}, "details": {"electronic permittivity": "a mean over directions, with 11.9 along a and 9.15 along c of the calculated I4/mmm cell", "refractive index": "a mean over directions, with 3.44 along a and 3.02 along c of the calculated I4/mmm cell"}, "vCPU_hours": 1.2, "longest_run": "Our DFT code, r²SCAN DFPT permittivity and Born charges with their ground state (5 atoms, 147 k-points, 1,728-point k-mesh for the field's response in a reduced basis, 4,608-point k-mesh for the sum of the electric susceptibility): 3.4 min on 16 vCPUs (AMD EPYC)", "time_is_shared_with": ["r²SCAN+rVV10"]}, {"method": "r²SCAN", "program": "our DFT code", "structure_from": "r²SCAN+D4", "calculation": "the dielectric response", "qualified_as": {"refractive index": "of the electrons alone, at long wavelengths", "birefringence": "of the electrons alone, at long wavelengths; in size"}, "values": {"electronic permittivity": 10.9, "refractive index": 3.31, "birefringence": 0.417}, "details": {"electronic permittivity": "a mean over directions, with 11.8 along a and 9.15 along c of the calculated I4/mmm cell", "refractive index": "a mean over directions, with 3.44 along a and 3.02 along c of the calculated I4/mmm cell"}, "vCPU_hours": 1.4, "longest_run": "Our DFT code, r²SCAN DFPT permittivity and Born charges with their ground state (5 atoms, 147 k-points, 1,728-point k-mesh for the field's response in a reduced basis, 4,608-point k-mesh for the sum of the electric susceptibility): 5.0 min on 16 vCPUs (Intel Xeon)", "time_is_shared_with": ["r²SCAN+D4"]}, {"method": "r²SCAN with independent particles and r²SCAN's gap", "program": "our DFT code", "structure_from": "r²SCAN", "calculation": "an absorption spectrum", "qualified_as": {"electronic permittivity": "a mean over directions", "refractive index": "at long wavelengths; a mean over directions", "birefringence": "at long wavelengths; in size"}, "values": {"electronic permittivity": 10.9, "refractive index": 3.3, "birefringence": 0.362}, "vCPU_hours": 0.24, "longest_run": "Our DFT code, r²SCAN single point with independent-particle optics (5 atoms, 400 k-points, 19 empty bands): 3.4 min on 4 vCPUs (Intel Xeon)"}, {"method": "r²SCAN with spin–orbit coupling", "program": "our DFT code", "structure_from": "r²SCAN", "calculation": "an absorption spectrum with spin–orbit coupling", "qualified_as": {"electronic permittivity": "by independent particles and with the shift to HSE06's gap; a mean over directions", "refractive index": "by independent particles and with the shift to HSE06's gap, at long wavelengths; a mean over directions", "birefringence": "by independent particles and with the shift to HSE06's gap, at long wavelengths; in size"}, "values": {"electronic permittivity": 11.6, "refractive index": 3.41, "birefringence": 0.419}, "vCPU_hours": 4.7, "longest_run": "Our DFT code, r²SCAN+SOC single point with independent-particle optics (5 atoms, 256 k-points, 32,000-point k-mesh for the optics, 38 empty bands): 16 min on 16 vCPUs (AMD EPYC)"}, {"method": "r²SCAN+D3", "program": "our DFT code", "structure_from": "r²SCAN+D3", "calculation": "the dielectric response", "qualified_as": {"refractive index": "of the electrons alone, at long wavelengths", "birefringence": "of the electrons alone, at long wavelengths; in size"}, "values": {"static permittivity": 268, "electronic permittivity": 10.9, "refractive index": 3.31, "birefringence": 0.417}, "details": {"static permittivity": "a mean over directions, with 343 along a and 118 along c of the calculated I4/mmm cell", "electronic permittivity": "a mean over directions, with 11.8 along a and 9.14 along c of the calculated I4/mmm cell", "refractive index": "a mean over directions, with 3.44 along a and 3.02 along c of the calculated I4/mmm cell"}, "vCPU_hours": 1.3, "longest_run": "Our DFT code, r²SCAN+D3 DFPT Γ-point phonons, permittivity and Born charges with their ground state (5 atoms, 800 k-points, 1,600-point k-mesh for the field's response in a reduced basis, 2,240-point k-mesh for the sum of the electric susceptibility): 4.0 min on 16 vCPUs (AMD EPYC)"}, {"method": "r²SCAN+D4", "program": "our DFT code", "structure_from": "r²SCAN+D4", "calculation": "the dielectric response", "values": {"static permittivity": 347}, "details": {"static permittivity": "a mean over directions, with 455 along a and 132 along c of the calculated I4/mmm cell"}, "vCPU_hours": 1.4, "longest_run": "Our DFT code, r²SCAN DFPT permittivity and Born charges with their ground state (5 atoms, 147 k-points, 1,728-point k-mesh for the field's response in a reduced basis, 4,608-point k-mesh for the sum of the electric susceptibility): 5.0 min on 16 vCPUs (Intel Xeon)", "time_is_shared_with": ["r²SCAN"]}, {"method": "r²SCAN+rVV10", "program": "our DFT code", "structure_from": "r²SCAN+rVV10", "calculation": "the dielectric response", "values": {"static permittivity": 237}, "details": {"static permittivity": "a mean over directions, with 298 along a and 116 along c of the calculated I4/mmm cell"}, "vCPU_hours": 1.2, "longest_run": "Our DFT code, r²SCAN DFPT permittivity and Born charges with their ground state (5 atoms, 147 k-points, 1,728-point k-mesh for the field's response in a reduced basis, 4,608-point k-mesh for the sum of the electric susceptibility): 3.4 min on 16 vCPUs (AMD EPYC)", "time_is_shared_with": ["r²SCAN"]}], "hybrid functionals": [{"method": "B3LYP", "program": "our DFT code", "structure_from": "B3LYP", "calculation": "the dielectric response", "qualified_as": {"refractive index": "of the electrons alone, at long wavelengths", "birefringence": "of the electrons alone, at long wavelengths; in size"}, "caution": "Some of these results are doubtful; see the notes after them.", "values": {"electronic permittivity": 10.3, "refractive index": 3.21, "birefringence": 0.368}, "details": {"electronic permittivity": "a mean over directions, with 11.1 along a and 8.76 along c of the calculated I4/mmm cell", "refractive index": "a mean over directions, with 3.33 along a and 2.96 along c of the calculated I4/mmm cell"}, "vCPU_hours": 34, "longest_run": "Our DFT code, B3LYP DFPT Γ-point phonons with their ground state (5 atoms, 147 k-points): 2.0 h on 16 vCPUs (Intel Xeon)", "notes_on_the_results": {"notes": ["A vibration at Γ is imaginary, at 51i cm⁻¹, so in B3LYP the crystal would distort, unless zero-point motion or heat holds it."]}}, {"method": "HSE06", "program": "our DFT code", "structure_from": "HSE06", "calculation": "the dielectric response", "qualified_as": {"refractive index": "of the electrons alone, at long wavelengths", "birefringence": "of the electrons alone, at long wavelengths; in size"}, "caution": "Some of these results are doubtful; see the notes after them.", "values": {"electronic permittivity": 10.4, "refractive index": 3.22, "birefringence": 0.385}, "details": {"electronic permittivity": "a mean over directions, with 11.2 along a and 8.74 along c of the calculated I4/mmm cell", "refractive index": "a mean over directions, with 3.34 along a and 2.96 along c of the calculated I4/mmm cell"}, "vCPU_hours": 3.4, "longest_run": "Our DFT code, HSE06 DFPT Γ-point phonons with their ground state (5 atoms, 147 k-points): 5.2 min on 16 vCPUs (Intel Xeon)", "notes_on_the_results": {"notes": ["The static permittivity is too unsure to count as a result. It rests on a polar vibration so soft, at 22 cm⁻¹, that a small error in the forces would change it by more than a fifth."]}}, {"method": "HSE06", "program": "our DFT code", "structure_from": "r²SCAN", "calculation": "the electrons' response", "qualified_as": {"electronic permittivity": "on the structure from r²SCAN", "refractive index": "on the structure from r²SCAN, of the electrons alone, at long wavelengths", "birefringence": "on the structure from r²SCAN, of the electrons alone, at long wavelengths; in size"}, "values": {"electronic permittivity": 10.4, "refractive index": 3.23, "birefringence": 0.388}, "details": {"electronic permittivity": "a mean over directions, with 11.2 along a and 8.77 along c of the calculated I4/mmm cell", "refractive index": "a mean over directions, with 3.35 along a and 2.96 along c of the calculated I4/mmm cell"}, "vCPU_hours": 3.0, "longest_run": "Our DFT code, HSE06 DFPT permittivity and Born charges with their ground state (5 atoms, 75 k-points, 1,008-point k-mesh for the field's response in a reduced basis, 2,816-point k-mesh for the sum of the electric susceptibility, 3×3×3 k-mesh for the exact exchange in that response): 5.6 min on 32 vCPUs (Intel Xeon)"}, {"method": "HSE06+D3", "program": "our DFT code", "structure_from": "HSE06+D3", "calculation": "the dielectric response", "qualified_as": {"refractive index": "of the electrons alone, at long wavelengths", "birefringence": "of the electrons alone, at long wavelengths; in size"}, "caution": "Some of these results are doubtful; see the notes after them.", "values": {"static permittivity": 129, "electronic permittivity": 10.4, "refractive index": 3.23, "birefringence": 0.401}, "details": {"static permittivity": "a mean over directions, with 150 along a and 86.3 along c of the calculated I4/mmm cell", "electronic permittivity": "a mean over directions, with 11.3 along a and 8.72 along c of the calculated I4/mmm cell", "refractive index": "a mean over directions, with 3.35 along a and 2.95 along c of the calculated I4/mmm cell"}, "vCPU_hours": 3.7, "longest_run": "Our DFT code, r²SCAN DFPT permittivity and Born charges with their ground state (5 atoms, 147 k-points, 1,728-point k-mesh for the field's response in a reduced basis, 4,608-point k-mesh for the sum of the electric susceptibility): 5.3 min on 16 vCPUs (Intel Xeon)"}, {"method": "HSEsol", "program": "our DFT code", "structure_from": "HSEsol", "calculation": "the dielectric response", "qualified_as": {"refractive index": "of the electrons alone, at long wavelengths", "birefringence": "of the electrons alone, at long wavelengths; in size"}, "values": {"static permittivity": 203, "electronic permittivity": 10.6, "refractive index": 3.25, "birefringence": 0.402}, "details": {"static permittivity": "a mean over directions, with 241 along a and 126 along c of the calculated I4/mmm cell", "electronic permittivity": "a mean over directions, with 11.4 along a and 8.86 along c of the calculated I4/mmm cell", "refractive index": "a mean over directions, with 3.38 along a and 2.98 along c of the calculated I4/mmm cell"}, "vCPU_hours": 16, "longest_run": "Our DFT code, HSEsol DFPT Γ-point phonons with their ground state (5 atoms, 147 k-points): 48 min on 16 vCPUs (AMD EPYC)"}, {"method": "PBE0", "program": "our DFT code", "structure_from": "PBE0", "calculation": "the dielectric response", "qualified_as": {"refractive index": "of the electrons alone, at long wavelengths", "birefringence": "of the electrons alone, at long wavelengths; in size"}, "caution": "Some of these results are doubtful; see the notes after them.", "values": {"electronic permittivity": 10.1, "refractive index": 3.19, "birefringence": 0.37}, "details": {"electronic permittivity": "a mean over directions, with 10.9 along a and 8.61 along c of the calculated I4/mmm cell", "refractive index": "a mean over directions, with 3.3 along a and 2.93 along c of the calculated I4/mmm cell"}, "vCPU_hours": 3.6, "longest_run": "Our DFT code, PBE0 DFPT Γ-point phonons with their ground state (5 atoms, 147 k-points): 4.7 min on 16 vCPUs (Intel Xeon)", "notes_on_the_results": {"notes": ["The static permittivity is too unsure to count as a result. A polar vibration, at 19 cm⁻¹, is too near zero to tell whether the crystal would distort, since for such a vibration a real frequency under 21 cm⁻¹ can't be told from an imaginary one."]}}, {"method": "r²SCAN with independent particles and HSE06's gap", "program": "our DFT code", "structure_from": "r²SCAN", "calculation": "an absorption spectrum", "qualified_as": {"electronic permittivity": "a mean over directions"}, "values": {"electronic permittivity": 10.2}, "vCPU_hours": 0.22, "longest_run": "Our DFT code, r²SCAN single point with independent-particle optics (5 atoms, 400 k-points, 19 empty bands): 1.8 min on 4 vCPUs (Intel Xeon)", "time_is_shared_with": ["r²SCAN with independent particles and HSE06's gap, at 589 nm", "r²SCAN with independent particles and HSE06's gap, at long wavelengths"]}, {"method": "r²SCAN with independent particles and HSE06's gap, at 589 nm", "program": "our DFT code", "structure_from": "r²SCAN", "calculation": "an absorption spectrum", "qualified_as": {"refractive index": "a mean over directions", "birefringence": "in size"}, "values": {"refractive index": 3.83, "birefringence": 0.773}, "vCPU_hours": 0.22, "longest_run": "Our DFT code, r²SCAN single point with independent-particle optics (5 atoms, 400 k-points, 19 empty bands): 1.8 min on 4 vCPUs (Intel Xeon)", "time_is_shared_with": ["r²SCAN with independent particles and HSE06's gap", "r²SCAN with independent particles and HSE06's gap, at long wavelengths"]}, {"method": "r²SCAN with independent particles and HSE06's gap, at long wavelengths", "program": "our DFT code", "structure_from": "r²SCAN", "calculation": "an absorption spectrum", "qualified_as": {"refractive index": "a mean over directions", "birefringence": "in size"}, "values": {"refractive index": 3.19, "birefringence": 0.327}, "vCPU_hours": 0.22, "longest_run": "Our DFT code, r²SCAN single point with independent-particle optics (5 atoms, 400 k-points, 19 empty bands): 1.8 min on 4 vCPUs (Intel Xeon)", "time_is_shared_with": ["r²SCAN with independent particles and HSE06's gap", "r²SCAN with independent particles and HSE06's gap, at 589 nm"]}, {"method": "r²SCAN0", "program": "our DFT code", "structure_from": "r²SCAN0", "calculation": "the dielectric response", "qualified_as": {"refractive index": "of the electrons alone, at long wavelengths", "birefringence": "of the electrons alone, at long wavelengths; in size"}, "caution": "Some of these results are doubtful; see the notes after them.", "values": {"electronic permittivity": 9.51, "refractive index": 3.08, "birefringence": 0.342}, "details": {"electronic permittivity": "a mean over directions, with 10.2 along a and 8.13 along c of the calculated I4/mmm cell", "refractive index": "a mean over directions, with 3.19 along a and 2.85 along c of the calculated I4/mmm cell"}, "vCPU_hours": 4.3, "longest_run": "Our DFT code, r²SCAN0 DFPT Γ-point phonons with their ground state (5 atoms, 147 k-points): 7.8 min on 16 vCPUs (Intel Xeon)", "notes_on_the_results": {"notes": ["The static permittivity is too unsure to count as a result. A polar vibration, at 17i cm⁻¹, is too near zero to tell whether the crystal would distort, since for such a vibration a real frequency under 21 cm⁻¹ can't be told from an imaginary one."]}}, {"method": "r²SCANh", "program": "our DFT code", "structure_from": "r²SCANh", "calculation": "the dielectric response", "qualified_as": {"refractive index": "of the electrons alone, at long wavelengths", "birefringence": "of the electrons alone, at long wavelengths; in size"}, "caution": "Some of these results are doubtful; see the notes after them.", "values": {"electronic permittivity": 10.3, "refractive index": 3.2, "birefringence": 0.378}, "details": {"electronic permittivity": "a mean over directions, with 11.1 along a and 8.68 along c of the calculated I4/mmm cell", "refractive index": "a mean over directions, with 3.32 along a and 2.95 along c of the calculated I4/mmm cell"}, "vCPU_hours": 4.6, "longest_run": "Our DFT code, r²SCANh DFPT Γ-point phonons with their ground state (5 atoms, 147 k-points): 7.4 min on 16 vCPUs (Intel Xeon)", "notes_on_the_results": {"notes": ["The static permittivity is too unsure to count as a result. A polar vibration, at 7 cm⁻¹, is too near zero to tell whether the crystal would distort, since for such a vibration a real frequency under 20 cm⁻¹ can't be told from an imaginary one."]}}], "GW and the Bethe–Salpeter equation": [{"method": "r²SCAN with independent particles and G₀W₀'s gap", "program": "our DFT code", "structure_from": "r²SCAN", "calculation": "an absorption spectrum", "qualified_as": {"electronic permittivity": "a mean over directions"}, "values": {"electronic permittivity": 10.2}, "vCPU_hours": 1.5, "longest_run": "Our DFT code, G₀W₀@r²SCAN quasiparticle energies with their ground state (5 atoms, 144 k-points, 240 bands, 100 eV screening cutoff): 4.7 min on 4 vCPUs (Intel Xeon)", "time_is_shared_with": ["r²SCAN with independent particles and G₀W₀'s gap, at 589 nm", "r²SCAN with independent particles and G₀W₀'s gap, at long wavelengths"]}, {"method": "r²SCAN with independent particles and G₀W₀'s gap, at 589 nm", "program": "our DFT code", "structure_from": "r²SCAN", "calculation": "an absorption spectrum", "qualified_as": {"refractive index": "a mean over directions", "birefringence": "in size"}, "notes": ["A shift to G₀W₀'s gap, with no excitons to draw the absorption back down, tends to make the index and its dispersion too low, most where the gap is wide."], "values": {"refractive index": 3.85, "birefringence": 0.794}, "vCPU_hours": 1.5, "longest_run": "Our DFT code, G₀W₀@r²SCAN quasiparticle energies with their ground state (5 atoms, 144 k-points, 240 bands, 100 eV screening cutoff): 4.7 min on 4 vCPUs (Intel Xeon)", "time_is_shared_with": ["r²SCAN with independent particles and G₀W₀'s gap", "r²SCAN with independent particles and G₀W₀'s gap, at long wavelengths"]}, {"method": "r²SCAN with independent particles and G₀W₀'s gap, at long wavelengths", "program": "our DFT code", "structure_from": "r²SCAN", "calculation": "an absorption spectrum", "qualified_as": {"refractive index": "a mean over directions", "birefringence": "in size"}, "notes": ["A shift to G₀W₀'s gap, with no excitons to draw the absorption back down, tends to make the index and its dispersion too low, most where the gap is wide."], "values": {"refractive index": 3.19, "birefringence": 0.328}, "vCPU_hours": 1.5, "longest_run": "Our DFT code, G₀W₀@r²SCAN quasiparticle energies with their ground state (5 atoms, 144 k-points, 240 bands, 100 eV screening cutoff): 4.7 min on 4 vCPUs (Intel Xeon)", "time_is_shared_with": ["r²SCAN with independent particles and G₀W₀'s gap", "r²SCAN with independent particles and G₀W₀'s gap, at 589 nm"]}]}, "notes_on_the_results": {"notes_on_several_methods": [{"methods": ["BLYP", "revPBE", "RPBE", "B3LYP"], "note": "The static permittivity is too unsure to count as a result."}, {"methods": ["B3LYP", "HSE06+D3", "PBE0", "r²SCAN0", "r²SCANh"], "note": "The field's k-mesh was a little too coarse. So the response is corrected by two thirds of the change that r²SCAN shows from that mesh to a converged one, since HSE06's electronic permittivity changed by about that share in our tests."}]}}